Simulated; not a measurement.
{"reaction": "MoCl5(CO) → MoCl5 + CO", "what": "Loss of CO from carbonylpentachloromolybdenum as a neutral molecule, in the gas", "ligands": {"CO": "carbonyl"}, "about": "Each species is calculated as one uncharged molecule in vacuum, in its lowest form found, whatever its form in a real solid, liquid or vapour. Molecules are chosen to fill series, and some have never been made.", "series": ["Loss of CO from MCl5(CO) as a neutral molecule, in the gas", "Loss of L from MoCl5L as a neutral molecule, in the gas"], "method": {"program": "The DFT code, in Gaussian basis sets, with all electrons and scalar relativity (X2C).", "structures": "Shapes, conformers and spins were searched with the learned potential OrbMol-v2. The lowest few of each spin were then relaxed in PBE0-D3(BJ), which also gave the harmonic vibrations. That used x2c-TZVPPall on C and H, and the energies' basis on other atoms.", "energies": "Single points on those structures, each with a search for lower electronic states, in x2c-TZVPPall (quadruple zeta from K on) with added diffuse functions, and with no counterpoise correction. Open shells are unrestricted, and so is a singlet where that lowers it. Each species has the spin that is lowest in ωB97M-V, which is the main method. ωB97M(2) is a double hybrid. Its second-order term can fail badly for a partly filled d shell, above all in the first row.", "CCSD(T)": "On restricted Hartree–Fock orbitals, in x2c-TZVPPall, plus MP2's change on going to x2c-QZVPPall with added diffuse functions. Hf to Hg instead have cc-pwCVTZ-PP and cc-pwCVQZ-PP, with core potentials. The valence is correlated, with any shells just under it, and the rest is frozen. It isn't extrapolated to a complete basis.", "thermal_terms": "An ideal gas at 1 bar, of rigid rotors with PBE0-D3(BJ)'s unscaled harmonic vibrations. The entropy of modes under about 100 cm⁻¹ is damped by Grimme's formula. Only one conformer counts, so entropies and free energies of floppy molecules are rough. All the methods share these terms, and the spin–orbit shift.", "charges_and_bond_orders": "Intrinsic charges and spin populations come from the DFT code's own form of intrinsic atomic orbitals, and bond orders are Wiberg–Mayer indices in similar orbitals.", "spin_orbit_coupling": "Its shift is that of self-consistent two-component PBE0, in a triple-zeta basis with spin–orbit core potentials on heavy atoms. A light degenerate radical has its first-order lowering instead, and a free F, Cl or Br atom has its hydride's shift plus that lowering (an atom's from the DFT code's built-in PBE atom)."}, "check_against_measurements": "On 25 measured binding enthalpies of neutral ligands (mostly CO on transition metals, and amines and ethers on group 13), ωB97M-V is off by a mean of 13 kJ/mol (12%), and misses the marks that were set beforehand. Its changes between like molecules are 52% off, and 23 of the 27 clear ones have the right sign. The other methods' mean errors are PBE0-D3(BJ) 14% (a miss), r²SCAN-D4 17% (a miss), ωB97M(2) 27% (a miss), CCSD(T) 9.9% on 18. CCSD(T)'s leaves out 2 cases with a free Cu atom or opposed spins, withheld by a rule made after this check showed that such values can be far off.", "check_of_the_search": "Of 139 random reactions that were searched again, with 2.5 times the effort and other random starts, 0 of 263 species and 2 of 32 saddles came out over 4 kJ/mol lower. The largest fall in a barrier was 41 kJ/mol (13%). The reaction enthalpies moved by a mean of 0.1 kJ/mol (0.04%). That leaves out 1 whose repeat hadn't ended.", "products_less_reactants": {"enthalpy_at_298_K_kJ_per_mol": {"ωB97M-V": 24.0, "PBE0-D3(BJ)": 36.0, "r²SCAN-D4": 35.0, "ωB97M(2)": 30.9, "CCSD(T)": 28.0}, "agreement": "The 5 values agree on its sign. They span 12 kJ/mol, or 50% of ωB97M-V's.", "its_parts_kJ_per_mol": {"ωB97M-V electronic energy": 30.2, "spin–orbit shift": -0.9, "PBE0-D3(BJ) zero-point energy": -7.1, "heating to 298 K": 1.8}, "PBE0-D3(BJ)_entropy_at_298_K_J_per_mol_K": 147, "ωB97M-V_Gibbs_energy_at_1_bar_kJ_per_mol": {"298 K": -20, "500 K": -50, "700 K": -81}, "D3(BJ)_dispersion's_part_of_PBE0's_value_kJ_per_mol": 11.9}, "the_broken_bond_in_PBE0-D3(BJ)": {"ligand": "CO", "distances_Å": {"Mo–C": 2.254}, "bond_order": 0.41, "relaxed_force_constant_N_per_m": 89, "ligand's_intrinsic_charge_e": 0.12, "ligand's_Bader_charge_e": 0.04, "electronic_energy_to_part_the_unrelaxed_fragments_kJ_per_mol": 65, "their_relaxation_afterwards_kJ_per_mol": {"the rest": -23, "the ligand": 0}}, "ceilings_on_the_rate": {"method": "A rough ceiling, as no path was searched: the equilibrium constant, times the rate at which the two products would rejoin if every collision of hard spheres 5 Å across did so, and at most kT/h. A barrier to rejoining, a change of spin or the need to line up makes the real rate lower, perhaps by powers of ten. It's the forward rate alone, in the high-pressure limit, so a small molecule at a reactor's pressure can be far slower, and a surface far faster. The rates aren't checked against measurements, and an error of 10 kJ/mol changes one 8-fold at 300 °C. The methods share their entropies, whose error can be tenfold too, and isn't in the spread.", "200 °C": "In every method it's at the cap that kT/h sets, 10^13.0 per s, so the energies don't limit it.", "300 °C": "In every method it's at the cap that kT/h sets, 10^13.1 per s, so the energies don't limit it.", "400 °C": "In every method it's at the cap that kT/h sets, 10^13.1 per s, so the energies don't limit it."}, "species": [{"species": "MoCl5(CO)", "name": "carbonylpentachloromolybdenum", "formula": "CCl5MoO", "spin": "doublet", "⟨S²⟩_in_ωB97M-V": 0.757, "starts_relaxed": {"by the learned potential": 32, "by DFT, until clearly higher": 6}, "in_PBE0-D3(BJ)": {"bonds_to_the_centre": [{"ligand": "Cl", "count": 4, "distances_Å": {"Mo–Cl": 2.3}, "bond_order": 0.85, "relaxed_force_constant_N_per_m": 194, "ligand's_intrinsic_charge_e": -0.28}, {"ligand": "Cl", "count": 1, "distances_Å": {"Mo–Cl": 2.203}, "bond_order": 1.06, "relaxed_force_constant_N_per_m": 291, "ligand's_intrinsic_charge_e": -0.17}, {"ligand": "CO", "count": 1, "distances_Å": {"Mo–C": 2.254}, "bond_order": 0.41, "relaxed_force_constant_N_per_m": 89, "ligand's_intrinsic_charge_e": 0.12}], "angles_degrees": {"C–Mo–Cl": [79, 180], "Cl–Mo–Cl": [88, 101, 157]}, "centre's_charge_e": {"intrinsic": 1.17, "Bader": 2.12}, "centre's_intrinsic_spin_population": 0.91, "dipole_moment_D": 0.36, "highest_filled_level_eV": -7.69, "orbital_gap_eV": 2.56, "zero_point_energy_kJ_per_mol": 38.2, "entropy_at_298_K_J_per_mol_K": 452, "strongest_harmonic_infrared_bands_[cm⁻¹,km/mol]": [[160, 9], [377, 232], [428, 73], [443, 114], [2277, 173]], "atoms_Å": "Mo 0.000 0.000 0.000; Cl -1.678 -1.350 -0.807; Cl 1.348 -0.832 -1.667; Cl 1.395 1.827 0.093; Cl -1.633 1.309 0.954; Cl 0.693 -1.162 1.739; C -0.710 1.191 -1.777; O -1.061 1.784 -2.659"}}, {"species": "MoCl5", "name": "molybdenum pentachloride", "formula": "Cl5Mo", "spin": "doublet", "⟨S²⟩_in_ωB97M-V": 0.757, "starts_relaxed": {"by the learned potential": 16, "by DFT, until clearly higher": 6}, "in_PBE0-D3(BJ)": {"bonds_to_the_centre": [{"ligand": "Cl", "count": 2, "distances_Å": {"Mo–Cl": 2.229}, "bond_order": 1.02, "relaxed_force_constant_N_per_m": 234, "ligand's_intrinsic_charge_e": -0.21}, {"ligand": "Cl", "count": 2, "distances_Å": {"Mo–Cl": 2.291}, "bond_order": 0.89, "relaxed_force_constant_N_per_m": 210, "ligand's_intrinsic_charge_e": -0.31}, {"ligand": "Cl", "count": 1, "distances_Å": {"Mo–Cl": 2.205}, "bond_order": 1.07, "relaxed_force_constant_N_per_m": 226, "ligand's_intrinsic_charge_e": -0.17}], "angles_degrees": {"Cl–Mo–Cl": [89, 93, 119, 121, 174]}, "centre's_charge_e": {"intrinsic": 1.2, "Bader": 2.09}, "centre's_intrinsic_spin_population": 0.89, "dipole_moment_D": 0.82, "highest_filled_level_eV": -7.73, "orbital_gap_eV": 2.44, "zero_point_energy_kJ_per_mol": 17.7, "entropy_at_298_K_J_per_mol_K": 401, "strongest_harmonic_infrared_bands_[cm⁻¹,km/mol]": [[151, 13], [180, 4], [396, 198], [429, 148], [452, 115]], "atoms_Å": "Mo 0.000 0.000 0.000; Cl -1.721 0.029 -1.417; Cl -1.262 -1.284 1.418; Cl 0.102 1.559 1.590; Cl 1.571 -1.539 -0.168; Cl 1.106 1.438 -1.401"}}, {"species": "CO", "name": "carbon monoxide", "formula": "CO", "smiles": "[C-]#[O+]", "spin": "singlet"}], "run_times": ["search over shapes, conformers and spins, with the learned potential OrbMol-v2, 3 runs (2 to 8 atoms): 11 to 41 s each on 4 vCPUs (AMD EPYC, Intel Xeon).", "PBE0-D3(BJ) relaxations and vibrations, in the DFT code (8 atoms): 2,451 s on 8 vCPUs (AMD EPYC).", "single points in four functionals, with PBE0's charges and bond orders, in the DFT code (8 atoms): 227 s on 8 vCPUs (AMD EPYC).", "PBE0-D3(BJ) relaxations and vibrations, in the DFT code, 2 runs (2 to 6 atoms): 6 to 1,957 s each on 4 vCPUs (AMD EPYC).", "single points in four functionals, with PBE0's charges and bond orders, in the DFT code, 2 runs (2 to 6 atoms): 9 to 144 s each on 4 vCPUs (AMD EPYC).", "PBE0 single points without and with spin–orbit coupling, in the DFT code, 3 runs (2 to 8 atoms): 3 to 197 s each on 4 vCPUs (AMD EPYC).", "CCSD(T) in a triple-zeta basis, and MP2 in a quadruple-zeta one, in the DFT code, in which at least one calculation stopped for want of memory (8 atoms): 384 s on 16 vCPUs (AMD EPYC).", "CCSD(T) in a triple-zeta basis, and MP2 in a quadruple-zeta one, in the DFT code (8 atoms): 1,420 s on 32 vCPUs (AMD EPYC).", "CCSD(T) in a triple-zeta basis, and MP2 in a quadruple-zeta one, in the DFT code (6 atoms): 484 s on 16 vCPUs (AMD EPYC).", "CCSD(T) in a triple-zeta basis, and MP2 in a quadruple-zeta one, in the DFT code (2 atoms): 3 s on 4 vCPUs (AMD EPYC).", "PBE0-D3(BJ) single points of the two unrelaxed fragments, in the DFT code (6 atoms): 26 s on 4 vCPUs (AMD EPYC)."]}